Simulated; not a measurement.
{"formula": "Ca2Rh3ZnGe4", "space_group": "P-4m2", "property": "optical response and colour of a metal", "method": {"name": "r²SCAN", "program": "dft", "known_error": "In our tests on 21 metals, its reflectance near 633 nm missed the measured one by 4 percentage points in the median, but by 19 to 28 in copper, TiN and AuAl₂, and in an earlier test by 38 in VN."}, "notes": ["The spectrum is that of independent particles, without local fields or spin–orbit coupling. The free electrons' damping isn't calculated, but taken as 0.1 eV. The transitions between bands are smeared by 0.1 eV, and their lifetimes, which would smooth peaks and dips, are left out.", "A reflectance is a flat surface's at normal incidence, and the colour is that of its mirror reflection in daylight. They and ε are means over polarisations. The film is free-standing and has that mean ε, and the sunlight is AM1.5G. The sphere is far smaller than the wavelength, and a value for a range is a mean over photon energy.", "The lowest plasmon is taken as the first energy at which ε₁ rises through zero with an ε₂ under 2, or under 5 if that zero is sharp. The strongest peak of energy loss can lie far higher. Over 8 eV ε₁ often grazes zero, so the plasmon can be many eV wide, and another zero could have counted. Its energy hasn't been tested against measurement."], "values": {"unscreened_plasma_energy_of_free_electrons_eV": 4.62, "least_unscreened_plasma_energy_over_polarisations_eV": 3.39, "polarisation_of_plasmon_and_onset": "across c", "lowest_plasmon_eV": 14.98, "interband_onset_eV": null, "reflectance_percent": {"450 nm": 45, "550 nm": 52, "633 nm": 64, "650 nm": 67}, "permittivity_at_633_nm": {"ε1": -7.6, "ε2": 8.4}, "interband_ε2": {"0.5 eV": 88, "0.75 eV": 55, "1 eV": 35, "1.25 eV": 26, "1.5 eV": 17, "2 eV": 8.2, "3 eV": 6.6, "5 eV": 6.7}, "plasmonic_quality_−ε1/ε2_at_633_nm": 0.91, "colour_CIELAB": {"L*": 78, "a*": 4, "b*": 9, "C*": 10}, "sunlight_absorbed_by_an_opaque_piece_percent": 33, "daylight_through_a_10_nm_film_percent": 42, "width_of_hyperbolic_range_eV": 0.0, "absorption_of_a_small_sphere_in_water_um2_per_um3": {"400 to 700 nm": 30, "700 to 1350 nm": 4.2}, "mean_interband_ε2_from_800_to_2500_nm": 41}, "structure": {"cell": {"a": 4.178, "c": 10.366}, "sites": [["Ca", "2g", 0, 0.5, 0.2536], ["Rh", "1a", 0, 0, 0], ["Rh", "2g", 0, 0.5, 0.6261], ["Zn", "1b", 0.5, 0.5, 0], ["Ge", "1c", 0.5, 0.5, 0.5], ["Ge", "1d", 0, 0, 0.5], ["Ge", "2g", 0, 0.5, 0.8629]], "relaxed_in": "r²SCAN", "starting_structure": "a calculated one from the Alexandria database"}, "ground_state": {"method": "r²SCAN", "program": "dft", "energy_above_hull_meV_per_atom": 114, "magnetic_order": "none"}, "notes_on_the_results": {"notes": ["The free electrons' plasma energy is 4.62 eV (5.1 across c and 3.4 along c). The plasmon is given for light polarised across c, where the crystal conducts best. That polarisation's ε₁ first rises through zero at 2.95 eV, but with an ε₂ of 6.4 that is too damped to count as a plasmon. The lowest zero that is sharp, or has little loss, is the plasmon at 14.98 eV.", "For light polarised across c, the ε₂ of the transitions between bands is already over 1 at 0.3 eV, the lowest energy that is looked at, so no onset is given. A clear window, in which it stays under 1 just above the plasmon, is looked for only where the plasmon lies under 5 eV.", "At 633 nm, depending on the polarisation, it reflects 61% across c and 69% along c, a contrast of 8 points.", "The absorption of a small sphere of it in water has no strong, clear peak between 0.5 and 5 eV. The sphere's plasmon needs ε₁ near −3.5 and a small ε₂.", "From 5.05 eV to 6.49 eV, ε₁ is negative for one polarisation and positive for another, and that is the widest of several such stretches. But to count as hyperbolic it has to be larger in size than ε₂ in both, and no such range is 0.05 eV wide. Within that stretch it comes nearest at 5.20 eV, where ε is 2.2 + 6.9i across c and −0.94 + 6.7i along c."]}, "run_times": {"this_property": ["r²SCAN single point with independent-particle optics (10 atoms, 384 k-points, 192-point k-mesh for the optics, 153 bands, k·p interpolation between the k-points): 72 s on 4 vCPUs (AMD EPYC)."]}}